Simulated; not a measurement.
{"formula": "SrCa5O6", "space_group": "C2/m", "property": "surface energy and band edges", "of": {"face": "(1 0 -1)", "termination": "SrCa5O6, with SrCa5O6 at 2.43 Å beneath it as cut"}, "method": {"name": "r²SCAN on a slab, with HSE06 for the band edges that are marked so", "program": "dft", "known_error": "In our tests on ten faces, ionisation energies were on average 0.4 eV off in HSE06 and 0.8 in r²SCAN, and up to 1.1 and 1.7 too low (MgO), and seven faces' affinities 0.3 and 0.4 eV off on average, and up to 0.9 and 1.2; the surface energy is untested."}, "notes": ["The band edges are the crystal's own, and leave out the face's states in the gap.", "The cut breaks 14.1 Ca–O (2.36 to 2.44 Å) and 2.8 Sr–O (2.50 Å) bonds per nm², for the two new faces together.", "The slab is bare and stoichiometric. A learned potential (PET-OMat) chose its cut and starting positions, from which r²SCAN relaxed it, with its middle held. A reconstruction may have been missed.", "The remaining notes are on the crystal's structure and ground state.", "The gap in r²SCAN is typically 20 to 30% too narrow, by our tests."], "caution": "Some of these results are doubtful; see the notes after them.", "structure": {"cell": {"a": 5.954, "b": 10.314, "c": 5.949, "beta": 109.48}, "sites": [["Sr", "2a", 0, 0, 0], ["Ca", "2d", 0, 0.5, 0.5], ["Ca", "4g", 0, 0.3334, 0], ["Ca", "4h", 0, 0.1683, 0.5], ["O", "4i", 0.2582, 0, 0.7435], ["O", "8j", 0.2433, 0.3281, 0.7462]], "relaxed_in": "r²SCAN", "starting_structure": "a calculated one from the Alexandria database", "slab": {"atoms": 96, "thickness_A": 19.4, "surface_cell": {"a": 6.87, "b": 10.31, "gamma": 90.0}}}, "values": {"surface_energy_J_per_m2": 0.74, "ionisation_energy_eV": 4.26, "electron_affinity_eV": 0.15, "ionisation_energy_hse06_eV": 4.87, "electron_affinity_hse06_eV": -0.32, "gap_at_face_eV": 3.37, "filled_surface_states_above_valence_top_eV": 0.13, "empty_surface_states_below_conduction_bottom_eV": 0.6, "tensile_surface_stress_averaged_over_directions_N_per_m": 2.0, "outer_atoms_move_out_from_slab_middle_A": {"O": -0.06, "Sr": 0.12, "Ca": -0.06}}, "ground_state": {"method": "r²SCAN", "program": "dft", "energy_above_hull_meV_per_atom": 19, "magnetic_order": "none"}, "notes_on_the_results": {"notes": ["The lowest of the face's empty states lies only 0.75 eV under the vacuum level, and so may reach well outside the face."]}, "run_times": {"this_property": ["The learned potential PET-OMat, first guess at the structure, which DFT may not use (12 atoms): 18 s on 4 vCPUs (AMD EPYC).", "The learned potential PET-OMat, screening and relaxations of candidate slabs, 3 runs (at most 128 atoms): from 33 s (1 face) to 4.5 min (17 faces) on 16 vCPUs (AMD EPYC), summing to 5.7 min.", "r²SCAN relaxation in a fixed cell, 8 runs (6 k-points, cell with vacuum): from 22 s (72 atoms, 4 steps) to 52 s (72 atoms, 5 steps) on 16 vCPUs (AMD EPYC), summing to 4.4 min.", "r²SCAN single point, 13 runs (cell with vacuum): from 15 s (60 atoms, 4 k-points) to 78 s (72 atoms, 12 k-points) on 16 vCPUs (AMD EPYC), summing to 8.4 min.", "r²SCAN single point, 3 runs (12 atoms): from 9 s (60 k-points) to 14 s (96 k-points) on 4 vCPUs (AMD EPYC), summing to 35 s.", "r²SCAN single point with band energies, 4 runs (cell with vacuum): from 96 s to 2.8 min (both of those: 72 atoms, 12 k-points, bands at 22 k-points) on 16 vCPUs (AMD EPYC), summing to 8.0 min.", "r²SCAN single point with band energies (12 atoms, 36 k-points, bands at 1 k-point): 8 s on 4 vCPUs (AMD EPYC).", "HSE06 single point with band energies (12 atoms, 36 k-points, bands at 1 k-point): 15 s on 16 vCPUs (AMD EPYC).", "HSE06 single point, 4 runs (cell with vacuum): from 12 min (48 atoms, 6 k-points) to 66 min (60 atoms, 4 k-points) on 16 vCPUs (AMD EPYC), summing to 2.4 h.", "Together these used 46 vCPU-hours.", "These runs were for 4 cuts of its faces together."]}}